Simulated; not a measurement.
{"material": "amorphous Si₆₇B₃₃ oxide", "nominal_atomic_percent": {"B": 11.64, "O": 64.73, "Si": 23.63}, "how_its_cells_were_made": "The learned potential PET-MAD-S 1.6 cooled 6 melts of about 102 atoms (starting temperature 4200 to 4500 K) at 120 K/ps, with its pressure corrected to DFT's, to 45% of their starting temperature, and then to 300 K in a few ps. VASP, in r²SCAN+rVV10 without spin, then relaxed each glass's atoms and volume at 0 K. Springs kept the hot anions from pairing. So fast a quench leaves more disorder than a real glass has, and the composition may really crystallise or unmix.", "cell": "Number 4 of 6. One cell's values scatter about the glass's.", "atoms_in_the_cell": {"B": 12, "O": 66, "Si": 24}, "structure": {"method": "A learned potential's quench, last relaxed in r²SCAN+rVV10 by our DFT code.", "cubic_cell_side_angstrom": 11.221, "positions_angstrom": {"B": [[6.46, 4.08, 5.7], [9.84, 4.22, 7.35], [10.88, 10.93, 9.91], [0.96, 1.72, 9.77], [3.97, 4.08, 1.72], [10.65, 10.57, 3.12], [6.08, 5.28, 8.86], [9.36, 4.45, 2.5], [9.32, 9.16, 10.42], [6.94, 3.14, 7.77], [9.0, 2.69, 9.07], [0.61, 5.16, 3.18]], "O": [[4.32, 1.49, 4.63], [5.37, 3.9, 4.93], [9.31, 2.41, 10.38], [9.96, 3.19, 8.23], [4.79, 0.87, 10.29], [8.87, 9.02, 9.15], [10.82, 7.5, 1.17], [8.02, 10.88, 7.51], [9.93, 9.73, 2.33], [6.98, 5.33, 5.78], [8.3, 7.44, 6.38], [10.01, 9.34, 6.75], [6.67, 6.34, 8.2], [3.78, 8.41, 7.09], [1.0, 1.76, 8.42], [2.05, 0.77, 3.63], [1.72, 8.4, 5.55], [5.56, 5.46, 10.1], [6.11, 6.66, 3.24], [5.42, 0.35, 1.55], [1.37, 2.75, 10.54], [8.67, 8.61, 0.24], [5.87, 9.43, 8.2], [10.35, 11.12, 8.67], [6.22, 10.39, 5.7], [7.73, 2.46, 8.64], [7.17, 3.69, 0.02], [10.75, 0.67, 2.79], [8.38, 9.37, 4.67], [8.15, 4.95, 2.94], [2.99, 4.01, 0.78], [5.65, 0.75, 7.76], [10.49, 4.9, 3.08], [3.52, 2.08, 8.25], [3.03, 1.39, 0.93], [10.46, 9.89, 10.7], [0.09, 10.13, 4.25], [7.15, 6.18, 0.85], [4.07, 8.32, 9.93], [6.19, 2.41, 2.97], [1.04, 2.65, 2.03], [10.62, 4.36, 6.25], [2.27, 0.91, 6.27], [3.56, 10.58, 8.57], [0.57, 0.57, 10.43], [3.53, 10.13, 0.46], [0.27, 2.48, 4.58], [4.5, 7.97, 1.58], [2.17, 7.78, 0.52], [10.5, 7.73, 4.78], [4.05, 7.81, 4.38], [7.03, 3.03, 6.41], [6.03, 4.04, 8.28], [1.23, 4.89, 4.37], [7.83, 1.41, 1.15], [5.15, 4.69, 1.42], [8.55, 7.53, 2.59], [8.89, 5.16, 7.64], [1.86, 3.45, 6.53], [1.3, 8.24, 2.99], [1.3, 5.79, 2.18], [3.51, 10.23, 5.04], [3.78, 3.46, 2.93], [9.4, 3.51, 1.51], [5.99, 9.24, 3.36], [7.34, 0.16, 3.42]], "Si": [[3.03, 0.54, 4.89], [7.47, 6.33, 2.44], [2.07, 2.68, 0.78], [4.2, 0.37, 0.5], [4.36, 0.78, 8.73], [6.45, 10.65, 7.28], [1.12, 7.32, 1.67], [6.23, 4.99, 0.27], [2.16, 2.09, 7.36], [3.31, 8.7, 5.54], [9.29, 8.44, 5.61], [9.32, 10.08, 7.99], [0.69, 3.79, 5.45], [9.52, 8.36, 1.61], [0.61, 8.59, 4.41], [0.73, 1.65, 3.27], [4.29, 9.11, 8.49], [8.41, 2.76, 0.47], [6.98, 10.08, 4.31], [7.73, 6.09, 6.99], [5.1, 7.92, 3.12], [6.7, 1.06, 2.25], [3.61, 8.52, 0.3], [4.91, 2.79, 3.88]]}}, "density": {"method": "The volume that VASP's r²SCAN+rVV10 gave after the learned potential's quench.", "known_error": "It was 4% from the measured density (root mean square) in 45 oxide glasses and dense films.", "g_per_cm3": 2.19}, "thermal_conductivity": {"method": "Calculated by the harmonic theory of Allen and Feldman, in r²SCAN+rVV10 without spin, by our plane-wave PAW DFT code. That relaxed the cell's atoms again at its volume, to 0.003 eV/Å, and found its force constants by perturbation theory, at 500 eV and Γ. They were interpolated to 4×4×4 wavevectors, with the long-ranged forces of the Born charges. A mode's diffusivity sums its couplings to the others by the heat flux, and we gave that sum's delta function a Gaussian's standard deviation of 1.7 meV, which is four spacings of the lower half of the modes. The modes have Bose–Einstein statistics, and the structure is frozen at every temperature. Anharmonicity, the long free paths of sound waves, any electrons' heat and a film's interfaces are left out.", "known_error": "It usually reads low, and it failed its check on films. For about 55 bulk oxide glasses at room temperature, it gave a median 0.8 of the measured value, and 0.65 to 1.1 for eight in ten. About a quarter of those were measured as diffusivities, which we multiplied by our own heat capacities. For 19 oxide and nitride films the median was 0.8 too, but that range was 0.5 to 1.6, and it predicted the changes between one laboratory's films no better than assuming none. In–Zn and In–Ga–Zn oxides read 0.45 to 0.75, and no oxide of Hf or Zr could be checked. Other temperatures are nearly unchecked, and the cold values can be much lower still, as Si₃N₄'s was at 100 K.", "at_300_k_w_per_m_k": 0.75, "along_x_y_and_z_at_300_k_w_per_m_k": [0.703, 0.592, 0.954], "by_temperature_w_per_m_k": {"100 K": 0.363, "150 K": 0.507, "200 K": 0.611, "250 K": 0.689, "300 K": 0.75, "400 K": 0.836, "500 K": 0.893, "600 K": 0.932}}, "dielectric_response": {"method": "Perturbation theory in r²SCAN+rVV10 by our DFT code, on a shifted 2×2×2 mesh, with the ions' part from the harmonic modes at Γ. One soft mode can dominate that part in a cell.", "known_error": "These weren't themselves checked against measurements. In 356 oxide cells both constants were a median 2% above those of a method in VASP, whose static constant erred by about 25% against measured oxides. That one was 1.6 to 1.8 times too high for five of nine films with much La or Zr, and only 0.4 to 0.6 of the four highest measured constants, those of Nb₂O₅, SrTa₂O₆, LaLuO₃ and a bismuth borate.", "electronic_dielectric_constant": 2.17, "static_dielectric_constant": 3.71, "mean_born_charges_e": {"B": 2.19, "O": -1.57, "Si": 3.23}}, "run_times": ["r²SCAN+rVV10 relaxation, perturbation theory with a field and Allen–Feldman sums in our DFT code (102 atoms): 362 s on 16 vCPUs (AMD EPYC)."]}